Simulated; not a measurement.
{"formula": "Ba4PbTeBr2", "space_group": "P2/m", "property": "electric field gradients and quadrupole couplings", "method": {"name": "r²SCAN+rVV10", "program": "dft", "known_error": "In our tests on 74 crystals, 83 quadrupole couplings of various elements lay typically 10% from the measured ones, and within 25% four times in five, though small ones can be far off."}, "notes": ["The gradients are for atoms at rest. Vzz is the tensor's principal value of largest size. A coupling is the size of eQVzz/h, for the isotope's tabulated quadrupole moment Q (Stone, IAEA, INDC(NDS)-0833, 2021). A site's number counts its element's sites in the structure's order.", "Spin–orbit coupling is left out, which can move the gradients at and beside Pb and Te. In our tests it moved some heavy elements' by next to nothing, and Bi's in Bi₂Se₃ by over half.", "We haven't compared a gradient at Pb with measurement, so the known error doesn't cover it."], "caution": "Some of these results are doubtful; see the notes after them.", "values": {"sites": {"Ba1": {"Vzz_1e21_V_per_m2": -4.68, "asymmetry": 0.72, "isotope": "137Ba", "quadrupole_coupling_size_MHz": 26.7, "highest_NQR_line_MHz": 14.5}, "Ba2": {"Vzz_1e21_V_per_m2": 5.52, "asymmetry": 0.81, "isotope": "137Ba", "quadrupole_coupling_size_MHz": 31.5, "highest_NQR_line_MHz": 17.4}, "Pb": {"Vzz_1e21_V_per_m2": -8.5, "asymmetry": 0.63}, "Te": {"Vzz_1e21_V_per_m2": 5.63, "asymmetry": 0.81}, "Br1": {"Vzz_1e21_V_per_m2": -5.72, "asymmetry": 0.22, "Vzz_axis": "at 39° to its shortest bond (to Ba)", "isotope": "79Br", "quadrupole_coupling_size_MHz": 42.7, "highest_NQR_line_MHz": 21.5}, "Br2": {"Vzz_1e21_V_per_m2": -5.55, "asymmetry": 0.06, "Vzz_axis": "at 48° to its shortest bond (to Ba)", "isotope": "79Br", "quadrupole_coupling_size_MHz": 41.4, "highest_NQR_line_MHz": 20.7}}}, "structure": {"cell": {"a": 8.172, "b": 4.995, "c": 8.688, "beta": 110.67}, "sites": [["Ba", "2m", 0.2423, 0, 0.7566], ["Ba", "2n", 0.243, 0.5, 0.2417], ["Pb", "1a", 0, 0, 0], ["Te", "1f", 0, 0.5, 0.5], ["Br", "1e", 0.5, 0.5, 0], ["Br", "1g", 0.5, 0, 0.5]], "relaxed_in": "r²SCAN+rVV10", "starting_structure": "a calculated one from the Alexandria database"}, "ground_state": {"method": "r²SCAN+rVV10", "program": "dft", "energy_above_hull_meV_per_atom": 53, "magnetic_order": "none"}, "notes_on_the_results": {"notes": ["By Löwdin's projections, Br1's p orbital along the axis of Vzz holds 1.81 electrons, and the two across it 1.79 each on average; Br2's p orbital along the axis of Vzz holds 1.82 electrons, and the two across it 1.80 each on average. These counts move charge from anions to cations, so they compare only between sites with like neighbours, and to about 0.03 electron. In our tests an imbalance of under 0.2 electron followed the gradient poorly.", "At Ba1, Ba2, Pb and Te, a coarser mesh of k-points may change the gradient by up to a quarter, or by 0.04 × 10²¹ V/m² where it is small.", "Where the asymmetry is near 1, Vzz's sign and axis say little.", "The remaining notes are on the crystal's structure and ground state.", "Spin–orbit coupling takes the ground state's density of states at the Fermi level from 0.22 to 0.28 per eV per atom."]}, "run_times": {"this_property": ["r²SCAN+rVV10 single point with electric field gradients, 2 runs (8 atoms): 17 s (1,260 k-points) and 32 s (588 k-points) on 16 vCPUs.", "r²SCAN+rVV10 single point (8 atoms, 270 k-points): 24 s on 16 vCPUs (Intel Xeon).", "Together these used 19 vCPU-minutes."]}}